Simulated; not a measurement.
{"formula": "Sr6SbAs2P", "space_group": "P2_1/c", "property": "orbital make-up of the electronic states", "method": {"name": "r²SCAN+rVV10, with Löwdin's projections of the states", "program": "our DFT code", "known_error": "In our tests on 61 crystals, our DFT code and VASP agreed within 0.05 eV on a centre and 1 point on a share nine times in ten, but another choice of orbitals often changes a share by 10 to 60% of itself, and typically moves a centre by 0.1 eV, or by 0.3 for an early metal's d and 0.7 for a metal's p."}, "notes": ["Our DFT code projects the states on free atoms' orbitals, made orthogonal by Löwdin's method, and our own script averages over energy, so counts and shares are approximate.", "A shell's centre is the mean energy of the middle 80% of its filled states, over all its element's atoms, and its marks are the means around their 10% and 90% points. Its count includes its share of the bonds, so a formally empty shell has one too.", "Energies are from the valence-band top, and states are counted down to −17 eV. A shell may have gaps between its marks, so its centre is a mean and needn't be a level. Weight in a distant band can pull a mark far out, and the centre too.", "The shares of the highest filled and the lowest empty state are means over any states that are degenerate with them. Those within 0.3 eV can differ, since a flatter band nearby can outweigh that state.", "The empty d shell of Sr is projected on for the shares, and not for the counts.", "The d shell of Sr is wide enough to take in part of the neighbours' states, so its weight in the filled states can be too high.", "These states are calculated without spin–orbit coupling, which would split Sb 5p.", "The remaining notes are on the crystal's structure and ground state.", "The gap in r²SCAN+rVV10 is typically 20 to 30% too narrow, by our tests."], "caution": "Some of these results are doubtful; see the notes after them.", "structure": {"cell": {"a": 7.833, "b": 8.307, "c": 13.471, "beta": 123.64}, "sites": [["Sr", "4e", 0.1329, 0.1625, 0.4569], ["Sr", "4e", 0.2088, 0.7059, 0.3915], ["Sr", "4e", 0.4165, 0.1011, 0.2628], ["Sb", "2a", 0, 0, 0], ["As", "4e", 0.2098, 0.0623, 0.7244], ["P", "2d", 0.5, 0, 0.5]], "relaxed_in": "r²SCAN+rVV10", "starting_structure": "a calculated one from the Alexandria database"}, "values": {"filled_shells": {"Sb 5s": {"electrons_per_atom": 1.8, "centre_eV": -7.66, "lower_mark_eV": -7.7, "upper_mark_eV": -7.4}, "Sb 5p": {"electrons_per_atom": 5.0, "centre_eV": -0.7, "lower_mark_eV": -1.7, "upper_mark_eV": -0.1}, "As 4s": {"electrons_per_atom": 1.8, "centre_eV": -8.85, "lower_mark_eV": -9.0, "upper_mark_eV": -8.7}, "As 4p": {"electrons_per_atom": 4.9, "centre_eV": -0.72, "lower_mark_eV": -1.6, "upper_mark_eV": -0.2}, "P 3p": {"electrons_per_atom": 5.0, "centre_eV": -1.03, "lower_mark_eV": -1.8, "upper_mark_eV": -0.4}}, "shares_within_0.3_eV_of_the_valence_band_top_percent": {"As 4p": 36, "Sb 5p": 32, "Sr 4d": 22, "P 3p": 6, "the rest": 3}, "shares_within_0.3_eV_of_the_conduction_band_bottom_percent": {"Sr 4d": 27, "As 4s": 9, "As 4p": 6, "Sb 5s": 5, "Sb 5p": 2, "P 3p": 1, "the rest": 51}, "shares_of_the_highest_filled_state_percent": {"Sb 5p": 35, "As 4p": 34, "Sr 4d": 21, "P 3p": 8, "the rest": 2}, "shares_of_the_lowest_empty_state_percent": {"Sr 4d": 21, "As 4s": 11, "Sb 5s": 6, "As 4p": 3, "the rest": 59}}, "ground_state": {"method": "r²SCAN+rVV10", "program": "our DFT code", "energy_above_hull_meV_per_atom": 97, "magnetic_order": "none"}, "notes_on_the_results": {"notes": ["The rest of the states lies in shells that aren't named, such as most elements' outer s, or in no orbital, as between the atoms. At the conduction-band bottom it is so large that the named shells are a poor description. Most metals' empty p shells aren't projected on, so their neighbours' counts and shares take in part of that weight."]}, "run_times": {"this_property": ["Our DFT code, r²SCAN+rVV10 single point with density of states, 2 runs (20 atoms, 36 k-points, 245-point k-mesh for the density of states): 67 to 72 s each on 16 vCPUs (AMD EPYC).", "Of these, the runs added for the analysis of the shells (methods run: r²SCAN+rVV10) used 18 vCPU-minutes.", "Of these, the runs added for the analysis of the band edges (methods run: r²SCAN+rVV10) used 19 vCPU-minutes.", "A calculation may also rest on runs that weren't added for it."]}}